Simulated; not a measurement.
{"title": "HF breaking the Ge–Ge back bond of (*Ge)₂(*SiH)GeF, with H₂O as the proton's relay, on Si₀.₅Ge₀.₅(100)-(2×1), with one H on each dimer atom", "sort": "cleavage of a back bond", "process": "chemical etching, by neutral molecules or atoms in a vacuum, with no ions, light or solvent", "equation": "(*Ge)₂(*SiH)GeF + HF(g) + H₂O(g) → (*Ge)(*SiH)GeF₂ + *GeH + H₂O(g)", "notation": "A star marks an atom that is bound to the rest of the solid, a dot a dangling bond, and (g) one molecule or atom in the gas.", "surface": "Si₀.₅Ge₀.₅(100)-(2×1), with one H on each dimer atom. On the reacting Ge atom, F took the place of H.", "molecules": ["HF, hydrogen fluoride", "H₂O, water"], "series": [{"series": "A molecule breaks one of a surface atom's bonds (the etchant: HF; the surface: Si₀.₅Ge₀.₅(100)-(2×1), with one H on each dimer atom; the site: 1; the bond: to *Ge (a back bond); the atom's end groups: F; the atom's bonds to the solid: 3)", "what_changes": "the proton's relay", "here": "H₂O"}, {"series": "A molecule breaks one of a surface atom's bonds (the etchant: HF; the proton's relay: H₂O; the surface: Si₀.₅Ge₀.₅(100)-(2×1), with one H on each dimer atom; the site: 1; the atom's end groups: F; the atom's bonds to the solid: 3; the kind of bond: one to the solid)", "what_changes": "the bond", "here": "to *Ge (a back bond)"}, {"series": "A molecule breaks one of a surface atom's bonds (the etchant: HF; the proton's relay: H₂O; the atom's end groups: F; the atom's bonds to the solid: 3; the kind of bond: one to the solid)", "what_changes": "the surface and its site, and where an atom has unlike bonds the one that breaks", "here": "Si₀.₅Ge₀.₅(100)-(2×1), with one H on each dimer atom; site 1; (*Ge)₂(*SiH)GeF; bond to *Ge (a back bond)"}, {"series": "A molecule breaks one of a surface atom's bonds (the etchant: HF; the proton's relay: H₂O; the surface: Si₀.₅Ge₀.₅(100)-(2×1), with one H on each dimer atom; the site: 1; the atom's end groups at first: F; the kind of bond: one to the solid; the earlier steps' gas: HF)", "what_changes": "the number of earlier steps on that atom, and where an atom has unlike bonds the one that breaks", "here": "0, (*Ge)₂(*SiH)GeF, bond to *Ge (a back bond)"}], "method": {"slab": "The slab was cut from the bulk crystal, with 7 atomic layers and an H-capped back. The lowest 2 layers and their H are held. For this record DFT relaxed all but the 32 held atoms of the slab's 80 (Ge₂₈Si₂₈H₂₃F), in a periodic cell of 11.07 by 11.07 Å at 90° (1.22 nm²) that is 27.5 Å high.", "dft": "Plane-wave PAW DFT, with a cutoff of 570 eV (around which the plane waves fade out), a 2×2 mesh of k-points shifted from Γ by 0.5 and 0.5 of a step, Gaussian smearing of 0.01 eV and a dipole correction. Each gas is one molecule in a box, at the same cutoff. Structures were converged on r²SCAN+rVV10's own forces, to 0.03 eV/Å unless a doubt says otherwise, by our optimiser, in which a learned potential only chooses the next point. Each energy is then a single point with a search for lower electronic states, magnetic ones included. The values in HSE06-D3(BJ), rev-vdW-DF2, RPBE and ωB97M-V are such single points on r²SCAN+rVV10's structures, and not those methods' own minima or saddles. RPBE has no dispersion term, so can put a state that dispersion binds, as it does a large adsorbed molecule, far too high.", "search": "Paths were searched with the potential PET-MAD (PET-MAD-S 1.6, learned from r²SCAN without spin), with D3(BJ) added. From 2 choices of reacting atoms it relaxed 179 poses with the bonds half made, tried to climb from 26 of them to saddles, and drove the bonds from 16 other starts, and found 33 paths, repeats included. 7 of the lowest paths were then tried in DFT. The record gives one that runs downhill from the gas if there is one, and otherwise the lowest, preferring those without side reactions. Each saddle has a negative curvature in DFT, and was followed down on both sides. A lower path, or another reaction altogether, may exist. Any barrier between the gas and the path's start wasn't searched for in DFT. Beside those counts, a second search from 37 new starts, with another learned potential, offered DFT one further path. The lowest product was also sought by a second search, from new starts.", "zero_point_terms": "They are harmonic, from the vibrations of 15 atoms at and around the reacting bonds, with all the others held.", "warnings": "The optimiser's points go through the program's interface for dynamics, which can warn of a trajectory's energy whenever the search jumps to an unrelated structure. A real change of electronic state at a given structure shows against its single point, and is then listed as a doubt."}, "known_errors": ["Where 17 saddles from the same search were set against experiments, mostly for small molecules on silicon and metals, r²SCAN+rVV10's energy from the gas was off by 0.38 eV on average (70% of their mean size), and too low in 16. Against seven measured activation energies of eliminations from silanes, halodisilanes and germanes in the gas, r²SCAN+rVV10 with zero-point terms was off by 0.18 eV on average (8%), and missed our mark on the changes between like reactions (0.28 eV off, or about 100% of their mean size). On those molecules ωB97M-V (7%) and CCSD(T) (5%) met our marks. The highest step of one atom's removal didn't predict the measured activation energies of eight whole etches of Si and SiO₂, and missed our mark. Three of those, all by halogens or their atoms, had a stage for which no path to a stable product was found, and the other five were off by 0.8 eV on average (about 80%).", "In a random 44 steps with a whole barrier, a harder search from another seed moved that by a mean 0.04 eV (3%), and lowered no highest saddle by over 0.05 eV, but in two it found only a barrier 0.3 or 0.5 eV (5 or 48%) higher. Of eight with a partial or stray path, it lowered one by 1.05 eV (75% of those barriers' mean). Of 11 with no barrier, it gave a saddle in one. ", "Energies are electronic ones, extrapolated to no smearing, with no zero-point, thermal or entropy terms and no spin–orbit coupling. They hold for this slab and coverage, and the slab's size wasn't varied for this case."], "doubts": ["The alloy is one random arrangement, with each layer half Ge and every dimer Si–Ge, whereas Ge gathers at a real face."], "reacting_bonds": {"mechanism_searched": "The reacting Ge atom gains F, and the Ge atom from which it parts gains H. The proton goes by way of H₂O, which takes it and gives up one of its own.", "site_and_mechanism": "by a relay", "bonds_to_form": ["Ge52–F81", "O83–H82", "Ge45–H84"], "bonds_to_break": ["F81–H82", "O83–H84", "Ge52–Ge45"]}, "outcome": "One saddle was found on the path.", "values": [{"quantity": "barrier", "definition": "The energy of the saddle less that of the adsorbed complex. The path itself starts 0.10 eV above the latter, and no barrier between those two was calculated.", "eV": {"r²SCAN+rVV10": 1.57, "HSE06-D3(BJ)": 1.79, "rev-vdW-DF2": 1.53, "RPBE": 1.81, "ωB97M-V": 1.85}, "agreement": "The slab's 4 methods with dispersion span 0.32 eV, or 20% of r²SCAN+rVV10's value.", "zero_point_term_to_add_eV": {"r²SCAN+rVV10": -0.14}}, {"quantity": "saddle's energy from the gas", "definition": "The energy of the saddle less that of the reactants apart. It's negative where the saddle lies below the gas's level.", "eV": {"r²SCAN+rVV10": 0.51, "HSE06-D3(BJ)": 0.84, "rev-vdW-DF2": 0.56, "RPBE": 1.39, "ωB97M-V": 0.86}, "agreement": "The slab's 4 methods with dispersion agree on the sign, and span 0.35 eV, or 69% of r²SCAN+rVV10's value. RPBE, without dispersion, has the same sign as r²SCAN+rVV10.", "zero_point_term_to_add_eV": {"r²SCAN+rVV10": 0.04}}, {"quantity": "reverse barrier", "definition": "The energy of the saddle less that of the path's end.", "eV": {"r²SCAN+rVV10": 1.05, "HSE06-D3(BJ)": 1.1, "rev-vdW-DF2": 0.95, "RPBE": 1.04, "ωB97M-V": 1.36}, "agreement": "The slab's 4 methods with dispersion span 0.41 eV, or 39% of r²SCAN+rVV10's value.", "zero_point_term_to_add_eV": {"r²SCAN+rVV10": -0.04}}, {"quantity": "adsorption energy", "definition": "The energy of the adsorbed complex less that of the reactants apart. It's negative where the gas binds, before it reacts. Only places near the reacting sites were searched.", "eV": {"r²SCAN+rVV10": -1.06, "HSE06-D3(BJ)": -0.95, "rev-vdW-DF2": -0.97, "RPBE": -0.42, "ωB97M-V": -1.0}, "agreement": "The slab's 4 methods with dispersion agree on the sign, and span 0.11 eV, or 10% of r²SCAN+rVV10's value. RPBE, without dispersion, has the same sign as r²SCAN+rVV10.", "zero_point_term_to_add_eV": {"r²SCAN+rVV10": 0.17}}, {"quantity": "reaction energy", "definition": "The energy of the products apart less that of the reactants apart. It's negative where the step releases energy. The surface after was relaxed from this path's end, and may not be in its lowest form.", "eV": {"r²SCAN+rVV10": -0.07, "HSE06-D3(BJ)": 0.16, "rev-vdW-DF2": 0.02, "RPBE": 0.35, "ωB97M-V": -0.02}, "agreement": "The slab's 4 methods with dispersion disagree on the sign, and span 0.23 eV. RPBE, without dispersion, has the opposite sign to r²SCAN+rVV10.", "zero_point_term_to_add_eV": {"r²SCAN+rVV10": 0.0}}, {"quantity": "reaction energy before anything leaves", "definition": "The energy of the path's end less that of the reactants apart.", "eV": {"r²SCAN+rVV10": -0.54, "HSE06-D3(BJ)": -0.26, "rev-vdW-DF2": -0.39, "RPBE": 0.35, "ωB97M-V": -0.5}, "agreement": "The slab's 4 methods with dispersion agree on the sign, and span 0.28 eV, or 52% of r²SCAN+rVV10's value. RPBE, without dispersion, has the opposite sign to r²SCAN+rVV10.", "zero_point_term_to_add_eV": {"r²SCAN+rVV10": 0.08}}, {"quantity": "desorption energy of what leaves", "definition": "The energy of the products apart less that of the path's end. It includes the surface's relaxation afterwards, and no barrier to it was searched for.", "eV": {"r²SCAN+rVV10": 0.47, "HSE06-D3(BJ)": 0.42, "rev-vdW-DF2": 0.41, "RPBE": 0.0, "ωB97M-V": 0.48}, "agreement": "The slab's 4 methods with dispersion agree on the sign, and span 0.07 eV, or 15% of r²SCAN+rVV10's value.", "zero_point_term_to_add_eV": {"r²SCAN+rVV10": -0.08}}], "rate_constants": {"about": "log₁₀ of rates in s⁻¹ over one saddle at one site, by harmonic transition-state theory. Each takes its method's energies, and r²SCAN+rVV10's quantum vibrations of the atoms that the zero-point terms cover, with those under 50 cm⁻¹ raised to that. The spread is that of the methods with dispersion. It isn't the whole error, since tunnelling, other paths, anharmonic motion and the other atoms' entropy are left out. None is given where a barrier is too low for the theory, or from a molecule that the method binds by under 3kT. They haven't been checked against measurements, and aren't rates of growth or etching.", "tables": [{"of": "From the adsorbed complex over the saddle. The molecule can desorb instead, so this doesn't rank gases by how readily they react.", "rates": [{"celsius": 25, "log10_per_second": {"r²SCAN+rVV10": -12.5, "HSE06-D3(BJ)": -16.3, "rev-vdW-DF2": -11.8, "RPBE": -16.5, "ωB97M-V": -17.3}, "spread_in_decades": 5.5}, {"celsius": 250, "log10_per_second": {"r²SCAN+rVV10": -2.1, "HSE06-D3(BJ)": -4.3, "rev-vdW-DF2": -1.8, "RPBE": -4.4, "ωB97M-V": -4.9}, "spread_in_decades": 3.1}, {"celsius": 600, "log10_per_second": {"r²SCAN+rVV10": 3.4, "HSE06-D3(BJ)": 2.1, "rev-vdW-DF2": 3.6, "RPBE": 2.0, "ωB97M-V": 1.8}, "spread_in_decades": 1.8}]}, {"of": "Backwards from the path's end over the saddle. The molecule can desorb instead, so this doesn't rank gases by how readily they react.", "rates": [{"celsius": 25, "log10_per_second": {"r²SCAN+rVV10": -5.0, "HSE06-D3(BJ)": -5.8, "rev-vdW-DF2": -3.4, "RPBE": null, "ωB97M-V": -10.2}, "spread_in_decades": 6.8}, {"celsius": 250, "log10_per_second": {"r²SCAN+rVV10": 2.2, "HSE06-D3(BJ)": 1.8, "rev-vdW-DF2": 3.2, "RPBE": null, "ωB97M-V": -0.7}, "spread_in_decades": 3.9}, {"celsius": 600, "log10_per_second": {"r²SCAN+rVV10": 6.0, "HSE06-D3(BJ)": 5.8, "rev-vdW-DF2": 6.6, "RPBE": null, "ωB97M-V": 4.3}, "spread_in_decades": 2.3}]}]}, "notes": ["A separate search over sites and conformers found no product of this equation alone that lies more than 0.05 eV below this path's."], "states": {"about": "All of these are r²SCAN+rVV10's, unless a key names another method. An atom's number is its place in the cell, and a bonded neighbour is any atom within about 1.3 times the sum of the covalent radii, which at a saddle can be a mere contact. Energies count from the surface before the step, with any arriving gas far away. An imaginary wavenumber is from DFT's curvature along a direction that the optimiser's model gave, so its size is a lower limit. Stiff vibrations are the harmonic ones above 1300 cm⁻¹, of the atoms around the reacting bonds alone. Bader's charges are left out where their basins were doubtful, and on a slab with covalent bonds between like atoms, where their signs can mislead. Löwdin's are on another scale, and are too positive by the electrons that their orbitals miss, as their mean shows. A slab's gap and edges are those of the whole thin slab at its k-points, surface states and underside included, so they aren't the material's own. Those points omit Γ, so they can overstate even the slab's gap, and serve only to compare states. Where a molecule has no bound empty level, its LUMO is a state of its box. The dipole is the whole cell's, and is positive where its positive end is on top.", "in_order": [{"state": "the surface before the step", "is": "a minimum", "lengths_Å": {"Ge52–Ge45": 2.45}, "stiff_vibrations_per_cm": [2170, 2175], "bonded_neighbours_Å": {"Ge45": "Si53 2.39, Si37 2.41, Si40 2.44, Ge52 2.45", "Ge52": "F80 1.76, Ge44 2.44, Ge45 2.45, Si49 2.46"}, "loewdin_charges_e": {"Ge45": -0.1, "Ge52": 0.58, "mean of all atoms": 0.03}, "gap_eV": {"r²SCAN+rVV10": 1.64, "HSE06-D3(BJ)": 2.04}, "band_edges_from_the_vacuum_eV": {"r²SCAN+rVV10": {"highest_filled": -5.37, "lowest_empty": -3.73}, "HSE06-D3(BJ)": {"highest_filled": -5.6, "lowest_empty": -3.56}}, "dipole_e_Å": -0.21}, {"state": "the first arriving gas", "is": "a molecule of HF", "lengths_Å": {"F81–H82": 0.92}, "stiff_vibrations_per_cm": [4095], "bonded_neighbours_Å": {"F81": "H82 0.92", "H82": "F81 0.92"}, "loewdin_charges_e": {"F81": -0.46, "H82": 0.53, "mean of all atoms": 0.04}, "homo_lumo_gap_eV": {"r²SCAN+rVV10": 9.73, "HSE06-D3(BJ)": 10.74}}, {"state": "the second arriving gas", "is": "a molecule of H₂O", "lengths_Å": {"O83–H84": 0.96}, "stiff_vibrations_per_cm": [1643, 3811, 3912], "bonded_neighbours_Å": {"O83": "H84 0.96, H85 0.96", "H84": "O83 0.96"}, "loewdin_charges_e": {"O83": -0.73, "H84": 0.43, "mean of all atoms": 0.04}, "homo_lumo_gap_eV": {"r²SCAN+rVV10": 7.22, "HSE06-D3(BJ)": 7.97}}, {"state": "the adsorbed complex", "is": "a minimum off the path, the lowest that was found with the gas whole, which may lie at another site", "energy_eV": -1.06, "lengths_Å": {"O83–H82": 1.49, "F81–H82": 0.98, "O83–H84": 0.96, "H85–F80": 1.68, "F81–Si47": 2.96}, "stiff_vibrations_per_cm": [1644, 2161, 2167, 2902, 3508, 3858], "bonded_neighbours_Å": {"Si47": "Si55 2.35, Ge38 2.38, Ge50 2.40, Ge39 2.41", "F80": "Ge52 1.81", "F81": "H82 0.98", "H82": "F81 0.98", "O83": "H84 0.96, H85 0.98", "H84": "O83 0.96", "H85": "O83 0.98"}, "loewdin_charges_e": {"Si47": 0.14, "F80": -0.49, "F81": -0.5, "H82": 0.45, "O83": -0.66, "H84": 0.44, "H85": 0.42, "mean of all atoms": 0.03}, "gap_eV": {"r²SCAN+rVV10": 1.64, "HSE06-D3(BJ)": 2.04}, "dipole_e_Å": 0.1}, {"state": "the path's start", "is": "a minimum", "energy_eV": -0.95, "lengths_Å": {"Ge52–F81": 3.31, "O83–H82": 1.52, "Ge45–H84": 4.74, "F81–H82": 0.97, "O83–H84": 0.96, "Ge52–Ge45": 2.45}}, {"state": "the saddle", "is": "a saddle", "energy_eV": 0.51, "lengths_Å": {"Ge52–F81": 1.81, "O83–H82": 1.0, "Ge45–H84": 1.83, "F81–H82": 1.54, "O83–H84": 1.22, "Ge52–Ge45": 3.23}, "angles_deg": {"H82–F81–Ge52": 118, "Ge45–Ge52–F81": 84, "F81–H82–O83": 148, "H84–O83–H82": 96, "O83–H84–Ge45": 159, "Ge52–Ge45–H84": 63}, "imaginary_wavenumber_per_cm": 773, "stiff_vibrations_per_cm": [1412, 1564, 2158, 2173, 3170, 3518], "bonded_neighbours_Å": {"Ge45": "H84 1.83, Si53 2.40, Si37 2.41, Si40 2.43", "Ge52": "F80 1.79, F81 1.81, Si49 2.42, Ge44 2.49", "F81": "Ge52 1.81", "H82": "O83 1.00", "O83": "H85 0.98, H82 1.00, H84 1.22", "H84": "O83 1.22, Ge45 1.83"}, "loewdin_charges_e": {"Ge45": -0.29, "Ge52": 0.89, "F81": -0.47, "H82": 0.44, "O83": -0.55, "H84": 0.24, "mean of all atoms": 0.03}, "gap_eV": {"r²SCAN+rVV10": 1.55, "HSE06-D3(BJ)": 1.94}, "dipole_e_Å": -0.11}, {"state": "the path's end", "is": "a minimum", "energy_eV": -0.54, "lengths_Å": {"Ge52–F81": 1.77, "O83–H82": 0.97, "Ge45–H84": 1.54, "F81–H82": 1.81, "O83–H84": 2.79, "Ge52–Ge45": 3.56}, "stiff_vibrations_per_cm": [1640, 2036, 2170, 2190, 3656, 3853], "bonded_neighbours_Å": {"Ge45": "H84 1.54, Si53 2.38, Si37 2.39, Si40 2.40", "Ge52": "F80 1.77, F81 1.77, Si49 2.44, Ge44 2.50", "F81": "Ge52 1.77", "H82": "O83 0.97", "O83": "H85 0.96, H82 0.97", "H84": "Ge45 1.54"}, "loewdin_charges_e": {"Ge45": 0.04, "Ge52": 0.98, "F81": -0.48, "H82": 0.41, "O83": -0.73, "H84": -0.06, "mean of all atoms": 0.03}, "gap_eV": {"r²SCAN+rVV10": 1.74, "HSE06-D3(BJ)": 2.15}, "dipole_e_Å": -0.18}, {"state": "the surface after the step", "is": "a minimum", "lengths_Å": {"Ge52–F81": 1.74, "Ge45–H84": 1.54, "Ge52–Ge45": 3.57}, "stiff_vibrations_per_cm": [2062, 2173, 2187], "bonded_neighbours_Å": {"Ge45": "H84 1.54, Si53 2.39, Si37 2.39, Si40 2.40", "Ge52": "F81 1.74, F80 1.77, Si49 2.44, Ge44 2.50", "F81": "Ge52 1.74", "H84": "Ge45 1.54"}, "loewdin_charges_e": {"Ge45": 0.02, "Ge52": 1.01, "F81": -0.48, "H84": -0.05, "mean of all atoms": 0.03}, "gap_eV": {"r²SCAN+rVV10": 1.75, "HSE06-D3(BJ)": 2.16}, "band_edges_from_the_vacuum_eV": {"r²SCAN+rVV10": {"highest_filled": -5.64, "lowest_empty": -3.89}, "HSE06-D3(BJ)": {"highest_filled": -5.88, "lowest_empty": -3.72}}, "dipole_e_Å": -0.37}, {"state": "the leaving gas", "is": "a molecule of H₂O", "lengths_Å": {"O83–H82": 0.96}, "stiff_vibrations_per_cm": [1642, 3809, 3913], "bonded_neighbours_Å": {"H82": "O83 0.96", "O83": "H85 0.96, H82 0.96"}, "loewdin_charges_e": {"H82": 0.43, "O83": -0.73, "mean of all atoms": 0.04}, "homo_lumo_gap_eV": {"r²SCAN+rVV10": 7.22, "HSE06-D3(BJ)": 7.97}}]}, "structures": {"about": "Positions in Å of the reacting groups and the atoms that hold them, with the vacuum along +z. The minima and saddles are r²SCAN+rVV10's. The slab is periodic in its plane, so two bonded atoms may be printed a cell apart.", "the path's start": "Si37 8.27 5.55 12.39; Si40 11.11 2.77 12.58; Ge44 6.81 1.40 13.90; Ge45 9.66 4.25 13.88; Si49 6.03 5.09 15.15; Ge52 7.74 3.32 15.07; Si53 10.53 6.09 15.16; F80 8.19 2.72 16.70; F81 8.22 5.71 17.31; H82 8.73 5.12 17.89; O83 9.44 4.01 18.65; H84 10.40 4.03 18.55; H85 9.13 3.30 18.05", "the saddle": "Si37 8.26 5.46 12.44; Si40 11.12 2.82 12.53; Ge44 6.79 1.41 14.01; Ge45 9.62 4.14 13.93; Si49 5.82 5.31 15.15; Ge52 7.03 3.27 15.65; Si53 10.53 6.03 15.09; F80 5.74 2.68 16.74; F81 8.17 3.34 17.06; H82 9.55 2.68 16.91; O83 10.36 2.50 16.34; H84 9.88 2.97 15.32; H85 10.53 1.54 16.27", "the path's end": "Si37 8.26 5.53 12.35; Si40 11.17 2.76 12.52; Ge44 6.77 1.39 14.02; Ge45 9.75 4.27 13.74; Si49 5.85 5.26 15.16; Ge52 7.00 3.19 15.73; Si53 10.52 6.04 15.14; F80 5.85 2.63 16.95; F81 8.37 3.31 16.85; H82 10.11 2.89 16.56; O83 10.99 2.72 16.20; H84 8.85 3.29 14.50; H85 11.58 2.75 16.96"}, "run_times": ["r²SCAN+rVV10 relaxation, with the learned potential PET-MAD choosing the steps, 12 runs (80 to 85 atoms): 48 to 277 s each on 16 vCPUs (AMD EPYC, Intel Xeon).", "r²SCAN+rVV10 single point, with a search for lower electronic states, 15 runs (80 to 85 atoms): 83 to 295 s each on 16 vCPUs (AMD EPYC, Intel Xeon).", "search for the step's paths with the learned potential PET-MAD and D3(BJ) (85 atoms): 2,308 s on 16 vCPUs (AMD EPYC).", "starts for a second search with the learned potential PET-MAD and D3(BJ) (85 atoms): 280 s on 8 vCPUs (AMD EPYC).", "searches for saddles and their ends with a learned potential, and not DFT (85 atoms): 74 s on one shared H100.", "single points on a second search's paths with the learned potential PET-MAD and D3(BJ) (85 atoms): 34 s on 4 vCPUs (Intel Xeon).", "r²SCAN+rVV10 relaxation of a molecule in the DFT code, with the learned potential PET-MAD choosing the steps, 3 runs (2 to 3 atoms): 11 to 36 s each on 8 vCPUs (AMD EPYC).", "r²SCAN+rVV10 single point of a molecule in the DFT code, with a search for lower electronic states, 3 runs (2 to 3 atoms): 12 to 17 s each on 8 vCPUs (AMD EPYC).", "r²SCAN+rVV10 search for saddles and their ends in the DFT code, with the learned potential PET-MAD choosing the steps (85 atoms): 1,858 s on 16 vCPUs (Intel Xeon).", "search for the lowest product with the learned potential PET-MAD and D3(BJ), 2 runs (82 to 85 atoms): 195 to 228 s each on 16 vCPUs (AMD EPYC).", "first guesses at the step's saddles with the learned potential PET-MAD and D3(BJ) (82 atoms): 251 s on 16 vCPUs (AMD EPYC).", "relaxations with a learned potential, and not DFT (82 atoms): 39 s on one shared H100.", "checks of the proposed structures with the learned potential PET-MAD and D3(BJ) (82 atoms): 14 s on 8 vCPUs (AMD EPYC).", "rev-vdW-DF2 single point of a molecule in the DFT code, with a search for lower electronic states, 3 runs (2 to 3 atoms): 9 to 21 s each on 8 vCPUs (AMD EPYC).", "RPBE single point of a molecule in the DFT code, with a search for lower electronic states, 3 runs (2 to 3 atoms): 6 to 7 s each on 8 vCPUs (AMD EPYC).", "HSE06-D3(BJ) single point of a molecule in the DFT code, with a search for lower electronic states, 3 runs (2 to 3 atoms): 12 s each on 8 vCPUs (AMD EPYC).", "ωB97M-V single point of a molecule in the DFT code, with a search for lower electronic states, 3 runs (2 to 3 atoms): 30 to 33 s each on 8 vCPUs (AMD EPYC).", "rev-vdW-DF2 single point, with a search for lower electronic states (80 atoms): 78 s on 16 vCPUs (Intel Xeon).", "RPBE single point, with a search for lower electronic states (80 atoms): 78 s on 16 vCPUs (Intel Xeon).", "HSE06-D3(BJ) single point, with a search for lower electronic states (80 atoms): 17 s on one H200.", "ωB97M-V single point, with a search for lower electronic states (80 atoms): 56 s on one H200.", "rev-vdW-DF2 single points on 4 structures in the DFT code, with a search for lower electronic states (85 atoms): 230 s on 16 vCPUs (AMD EPYC).", "RPBE single points on 4 structures in the DFT code, with a search for lower electronic states (85 atoms): 332 s on 16 vCPUs (AMD EPYC).", "HSE06-D3(BJ) single points on 4 structures in the DFT code, with a search for lower electronic states (85 atoms): 69 s on one H200.", "ωB97M-V single points on 4 structures in the DFT code, with a search for lower electronic states (85 atoms): 221 s on one H200.", "r²SCAN+rVV10 force constants by finite differences in the DFT code, 5 runs (80 to 85 atoms): 904 to 1,719 s each on 16 vCPUs (AMD EPYC, Intel Xeon).", "r²SCAN+rVV10 force constants by finite differences in the DFT code, 3 runs (2 to 3 atoms): 25 to 38 s each on 8 vCPUs (AMD EPYC)."]}